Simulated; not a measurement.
{"formula": "C13H11CdNO7", "space_group": "P-1", "property": "Bader charges", "method": {"name": "r²SCAN+rVV10, with Bader's analysis of the density", "program": "our DFT code", "known_error": "In our tests on over 100 crystals, our DFT code's and VASP's mean charges of an element differed by 0.01 e in the median, and by about 0.3 e at most, in perchlorates, where our DFT code's match a calculation with all the electrons."}, "notes": ["Sites are numbered by element in the order of the structure's list, and are given only where an element's atoms differ by 0.05 e or more.", "A Bader charge is not an oxidation state: in a salt it's usually smaller, and in an alloy it also counts how the atoms share the space.", "Our own script averages the atoms' charges, and gives any maximum of the density on a bond between two like atoms of a non-metal or metalloid to those atoms.", "The remaining notes are on the crystal's structure and ground state.", "The gap in r²SCAN+rVV10 is typically 20 to 30% too narrow, by our tests."], "values": {"mean_charges_e": {"N": -1.38, "H": 0.3, "Cd": 1.45, "C": 0.41, "O": -1.26}, "charges_of_unlike_sites_e": {"H1": 0.64, "H2": 0.12, "H3": 0.63, "H4": 0.09, "H5": 0.12, "H6": 0.14, "H7": 0.09, "H8": 0.65, "H9": 0.63, "H10": 0.11, "H11": 0.13, "C1": -0.02, "C2": 1.73, "C3": -0.01, "C4": 0.3, "C5": 0.01, "C6": -0.03, "C7": 0.0, "C8": 0.4, "C9": 0.38, "C10": 1.74, "C11": -0.01, "C12": 0.0, "C13": 0.89}, "mean_basin_volumes_Å3": {"N": 12.0, "H": 4.0, "Cd": 14.6, "C": 9.4, "O": 16.1}}, "structure": {"cell": {"a": 7.786, "b": 9.019, "c": 10.158, "alpha": 70.72, "beta": 75.32, "gamma": 66.82}, "sites": [["N", "2i", 0.2232, 0.0467, 0.0218], ["H", "2i", -0.0094, 0.5706, 0.3425], ["H", "2i", 0.0659, 0.6758, 0.0737], ["H", "2i", 0.1123, 0.6711, 0.3453], ["H", "2i", 0.2452, 0.0493, 0.2773], ["H", "2i", 0.2269, 0.2179, 0.8253], ["H", "2i", 0.2303, 0.858, 0.2078], ["H", "2i", 0.2892, 0.4869, 0.9348], ["H", "2i", 0.2997, 0.8215, 0.4814], ["H", "2i", 0.3244, 0.9658, 0.5196], ["H", "2i", 0.4238, 1.0084, 0.6968], ["H", "2i", 0.4227, 0.6307, 0.0943], ["Cd", "2i", 0.3659, 0.356, 0.3932], ["C", "2i", -0.0034, 0.2549, 0.311], ["C", "2i", 0.021, 0.2149, 0.4618], ["C", "2i", 0.0458, 0.6961, 0.9665], ["C", "2i", 0.1012, 0.1702, 0.0948], ["C", "2i", 0.1266, 0.1493, 0.2312], ["C", "2i", 0.158, 0.6145, 0.7468], ["C", "2i", 0.174, 0.5895, 0.8866], ["C", "2i", 0.2751, 0.0867, 0.8793], ["C", "2i", 0.281, 0.8827, 0.0961], ["C", "2i", 0.2993, 0.4969, 0.6629], ["C", "2i", 0.3841, 0.9679, 0.8094], ["C", "2i", 0.3887, 0.7591, 0.0318], ["C", "2i", 0.4484, 0.7948, 0.883], ["O", "2i", 0.1192, 0.7931, 0.4454], ["O", "2i", 0.1156, 0.584, 0.3059], ["O", "2i", 0.1825, 0.1865, 0.4898], ["O", "2i", 0.2313, 0.4342, 0.602], ["O", "2i", 0.3949, 0.8572, 0.4998], ["O", "2i", 0.4494, 0.3223, 0.1749], ["O", "2i", 0.4719, 0.4621, 0.6608]], "relaxed_in": "r²SCAN+rVV10", "starting_structure": "a measured one from the Crystallography Open Database"}, "ground_state": {"method": "r²SCAN+rVV10", "program": "our DFT code", "energy_above_hull_meV_per_atom": 170, "magnetic_order": "none"}, "notes_on_the_results": {"notes": ["The remaining notes are on the crystal's structure and ground state.", "Its volume ends 5% smaller than in the measured structure from which it began. The calculation leaves out thermal and zero-point expansion."]}, "run_times": {"this_property": ["Our DFT code, r²SCAN+rVV10 single point with Bader charges (66 atoms, 72 k-points): 53 s on 16 vCPUs (AMD EPYC)."]}}